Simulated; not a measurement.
{"material": "amorphous Zr₅₅Ta₃₁Nb₇Ti₇ oxide", "family": "optical oxide films and glasses", "design": {"base": "Zr", "second": "Ti", "second_percent": 7, "third": "Nb", "third_percent": 7, "fourth": "Ta", "fourth_percent": 31}, "nominal_atomic_percent": {"Nb": 2.19, "O": 68.65, "Ta": 9.72, "Ti": 2.19, "Zr": 17.24}, "method": "The learned potential PET-MAD-S 1.6 cooled 6 melts of about 100 atoms (starting temperature 3700 to 4400 K) at 81 to 98 K/ps, with its pressure corrected to DFT's, to 45% of their starting temperature, and then to 300 K in a few ps. r²SCAN+rVV10 then relaxed each glass's atoms and volume at 0 K. Springs kept the hot anions from pairing. So fast a quench leaves more disorder than a real glass has, and the composition may really crystallise or unmix. VASP then calculated the cells in r²SCAN+rVV10 at one k-point, without spin. A learned potential proposes how the ions follow a strain or a field, and directions in which it slides are pinned. That can leave one cell's modulus a fifth too high. The moduli are Voigt's averages, an upper bound. Neighbours are counted within 1.32 times the cation's usual distance to its three nearest anions, and their means are over the cations. The mean bond length averages each kind of bond's median. The formation energy is from the elements' crystals and molecules, with no correction. The electrons' responses are plain r²SCAN's. The spectrum is of independent electrons on a finer mesh, with the empty bands raised by HSE06's shift. Tauc's line is fitted where α is 30,000 to 200,000 per cm, and no gap is given where it ends well below the cells' lowest transitions. The index is at 633 nm, from ε∞ in a finite field, with that spectrum's dispersion.", "check_against_measurements": {"summary": "Against measurements on dense films and bulk glasses of oxides and oxynitrides, this method's mean error, and its root-mean-square error in a change, were: density 1% low and 5% (45 cases); Young's modulus 18% low and 21% (29 cases); index 1% high and 3% (34 cases); dielectric constant κ 3% low and 37% (76 cases); Tauc gap 13% low and 23% (31 cases, and 1 with no value). Over amorphous materials of all sorts, they were 1% high and 2% for 50 bond lengths, and 1% high and 13% for 53 coordination numbers. No formation energy or thermal conductivity was compared.", "properties": {"density": {"bar": "met", "least_change_taken_as_resolved": "12%"}, "Young's modulus": {"bar": "missed, with an error in a change of 21% (23% among films), against a bar of 11% and 64% for predicting no change", "least_change_taken_as_resolved": "26%"}, "refractive index": {"bar": "missed, with an error in a change of 4.1% among films, against a bar of 3.5% and 19% for predicting no change", "least_change_taken_as_resolved": "7%"}, "dielectric constant κ": {"bar": "missed, with an error in a change of 37% (45% among films), against a bar of 15% and 90% for predicting no change", "least_change_taken_as_resolved": "57%"}, "Tauc gap": {"bar": "missed, with an error in a change of 23%, against a bar of 9% and 39% for predicting no change", "least_change_taken_as_resolved": "26%"}, "mean bond length": {"bar": "missed, with an error in a change of 2.7% among films, against a bar of 2% and 22% for predicting no change", "least_change_taken_as_resolved": "4%"}, "mean coordination number": {"bar": "missed, with an error in a change of 13% (15% among films), against a bar of 10% and 69% for predicting no change", "least_change_taken_as_resolved": "17%"}}}, "known_limit": "In the comparison with measurements, five of nine films with much La or Zr had a calculated κ of 1.6 to 1.8 times the measured one, though two of LaLuO₃ had a third too little. So a rise in κ that comes from adding either may not be real.", "density_g_per_cm3": {"mean": 6.166, "standard_error": 0.066, "cells": 6}, "youngs_modulus_gpa": {"mean": 110.697, "standard_error": 5.551, "cells": 6}, "refractive_index": {"mean": 2.173, "standard_error": 0.011, "cells": 4}, "static_dielectric_constant": {"mean": 21.246, "standard_error": 0.512, "cells": 4}, "tauc_gap_ev": {"mean": 4.501, "standard_error": 0.055, "cells": 4}, "mean_coordination": {"mean": 6.238, "standard_error": 0.059, "cells": 6}, "mean_bond_length_angstrom": {"mean": 2.065, "standard_error": 0.005, "cells": 6}, "formation_energy_ev_per_atom": {"mean": -3.358, "standard_error": 0.007, "cells": 6}, "neighbours": {"Nb": {"O": {"number": 5.923, "median_distance_angstrom": 1.987}}, "O": {"Nb": {"number": 0.186, "median_distance_angstrom": 1.987}, "Ta": {"number": 0.843, "median_distance_angstrom": 1.98}, "Ti": {"number": 0.171, "median_distance_angstrom": 1.916}, "Zr": {"number": 1.647, "median_distance_angstrom": 2.133}}, "Ta": {"O": {"number": 5.915, "median_distance_angstrom": 1.98}}, "Ti": {"O": {"number": 5.462, "median_distance_angstrom": 1.916}}, "Zr": {"O": {"number": 6.558, "median_distance_angstrom": 2.133}}}, "spectrum": {"note": "Near and below the gap it includes the defect states that so fast a quench leaves.", "photon_energy_ev": [3.5, 4.0, 4.5, 5.0, 5.5, 6.0, 6.5, 7.0, 7.5], "epsilon_2": [0.0, 0.0, 0.016, 0.394, 1.301, 2.941, 4.602, 5.66, 5.91]}, "notes_on_the_results": {"remarks": ["HSE06's highest filled and lowest empty levels at Γ, which may be a defect's, lie 4.56, 4.64, 4.57, 4.33 eV apart in the cells. It puts the six levels on each side of the gap 1.16 eV further apart, on average, than r²SCAN does.", "Tauc's line is fitted to the cells' mean r²SCAN spectrum of independent electrons, raised by that much, where α is 30,000 to 200,000 cm⁻¹. α first reaches 10,000 cm⁻¹ at 4.75 eV and 100,000 cm⁻¹ at 5.40 eV.", "The cells' own indices are 2.153, 2.156, 2.183, 2.198, and those cells' mean density is 6.112 g/cm³."]}, "run_times": ["melt and quench on the learned potential PET-MAD-S 1.6, 6 runs (99 to 102 atoms): 3,774 to 10,628 s each on 4 vCPUs (AMD EPYC, Intel Xeon).", "r²SCAN+rVV10 relaxation in VASP, 6 runs (99 to 102 atoms): 328 to 1,064 s each on 16 vCPUs (AMD EPYC, Intel Xeon).", "r²SCAN response to a field in VASP, 4 runs (99 to 102 atoms): 1,152 to 1,745 s each on 16 vCPUs (AMD EPYC, Intel Xeon).", "r²SCAN response to a field in VASP (again, by damped steps, as the Born charges had missed their sum rule) (99 atoms): 4,601 s on 16 vCPUs (AMD EPYC).", "r²SCAN+rVV10 force constants in VASP, 4 runs (99 to 102 atoms): 563 to 818 s each on 16 vCPUs (AMD EPYC, Intel Xeon).", "r²SCAN+rVV10 elastic constants in VASP, 6 runs (99 to 102 atoms): 848 to 1,385 s each on 16 vCPUs (AMD EPYC, Intel Xeon).", "HSE06 levels in VASP, 4 runs (99 to 102 atoms): 171 to 322 s each on 16 vCPUs (Intel Xeon).", "r²SCAN optical spectrum in VASP, 4 runs (99 to 102 atoms): 732 to 1,123 s each on 16 vCPUs (AMD EPYC, Intel Xeon)."]}